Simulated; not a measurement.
{"formula": "Sr3YSn12", "space_group": "P4/mmm", "property": "orbital make-up of the electronic states", "method": {"name": "r²SCAN, with Löwdin's projections of the states", "program": "our DFT code", "known_error": "In our tests on 61 crystals, our DFT code and VASP agreed within 0.05 eV on a centre and 1 point on a share nine times in ten, but another choice of orbitals often changes a share by 10 to 60% of itself, and typically moves a centre by 0.1 eV, or by 0.3 for an early metal's d and 0.7 for a metal's p."}, "notes": ["Our DFT code projects the states on free atoms' orbitals, made orthogonal by Löwdin's method, and our own script averages over energy, so counts and shares are approximate.", "A shell's centre is the mean energy of the middle 80% of its filled states, over all its element's atoms, and its marks are the means around their 10% and 90% points. Its count includes its share of the bonds, so a formally empty shell has one too.", "Energies are from the Fermi level, and states are counted down to −17 eV. A shell may have gaps between its marks, so its centre is a mean and needn't be a level. Weight in a distant band can pull a mark far out, and the centre too.", "Densities of states are of both spins, and are converged to about 5%, except beside narrow peaks and in dips. Those at the Fermi level are averaged over about 0.1 eV, so beside a steep edge they take in its tail.", "The rest of the states lies in shells that aren't named, such as most elements' outer s, or in no orbital, as between the atoms. Most metals' empty p shells aren't projected on, so their neighbours' counts and shares take in part of that weight.", "The empty d shell of Sr is projected on for the shares, and not for the counts.", "The d shells of Sr and Y are wide enough to take in part of the neighbours' states, so their weight in the filled states and at the Fermi level can be too high.", "These states are calculated without spin–orbit coupling, which would split Sn 5p.", "The remaining notes are on the crystal's structure and ground state.", "r²SCAN puts grey tin, the reference for Sn, about 0.1 eV per atom too far below white tin, the metal (against the real difference in Mehl et al., arXiv:2010.07168). So a metal's formation energy can be about 0.1 eV too high for each Sn atom, as our fit to measured intermetallics also finds, with a wide scatter. That changes its energy above the hull only where elemental Sn is a competing phase."], "values": {"filled_shells": {"Y 4d": {"electrons_per_atom": 2.2, "centre_eV": -2.81, "lower_mark_eV": -7.4, "upper_mark_eV": -0.6}, "Sn 5s": {"electrons_per_atom": 1.6, "centre_eV": -6.96, "lower_mark_eV": -9.5, "upper_mark_eV": -2.5}, "Sn 5p": {"electrons_per_atom": 2.6, "centre_eV": -2.74, "lower_mark_eV": -7.3, "upper_mark_eV": -0.7}}, "states_at_the_fermi_level_per_eV_per_atom": 0.4, "mean_states_per_eV_per_atom_in_ranges_from_the_fermi_level": {"−1.5 to 0 eV": 0.46, "−0.3 to 0 eV": 0.3, "0 to 0.3 eV": 0.46, "0 to 1.5 eV": 0.53}, "shares_at_the_fermi_level_percent": {"Sn 5p": 67, "Sr 4d": 12, "Sn 5s": 9, "Y 4d": 8, "the rest": 4}, "states_at_the_fermi_level_per_eV_per_atom_of_its_element": {"Sr 4d": 0.26, "Y 4d": 0.5, "Sn 5s": 0.049, "Sn 5p": 0.36}}, "structure": {"cell": {"a": 4.812, "c": 19.177}, "sites": [["Sr", "1a", 0, 0, 0], ["Sr", "2g", 0, 0, 0.255], ["Y", "1b", 0, 0, 0.5], ["Sn", "1c", 0.5, 0.5, 0], ["Sn", "1d", 0.5, 0.5, 0.5], ["Sn", "2h", 0.5, 0.5, 0.2506], ["Sn", "4i", 0, 0.5, 0.1267], ["Sn", "4i", 0, 0.5, 0.3808]], "relaxed_in": "r²SCAN", "starting_structure": "a calculated one from the Alexandria database"}, "ground_state": {"method": "r²SCAN", "program": "our DFT code", "energy_above_hull_meV_per_atom": 78, "magnetic_order": "none"}, "notes_on_the_results": {"notes": ["Within 1.5 eV of the Fermi level the density of states, per eV and atom and averaged over about 0.1 eV, is highest (0.63) at −0.70 eV. Within 1.5 eV of the Fermi level it is lowest (0.24) at −0.25 eV."]}, "run_times": {"this_property": ["Our DFT code, r²SCAN single point with density of states, 2 runs (16 atoms, 192 k-points, 784-point k-mesh for the density of states): 39 to 50 s each on 16 vCPUs (AMD EPYC).", "Of these, the runs added for the analysis of the shells (methods run: r²SCAN) used 10 vCPU-minutes.", "Of these, the runs added for the analysis of the Fermi level (methods run: r²SCAN) used 13 vCPU-minutes.", "A calculation may also rest on runs that weren't added for it."]}}